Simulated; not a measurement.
{"formula": "EuGeBr4", "space_group": "C2", "property": "relaxed structure and formation energy", "method": {"name": "r²SCAN+rVV10", "program": "dft", "known_error": "On layered crystals in our tests, it missed measured formation enthalpies by 0.08 eV per atom and volumes by 1.9% on average. Its competing phases and elements may have used any of our builds. Put on one zero, their energies agreed within 0.13 meV per atom in nine of ten, but about one magnetic run in fifty ended in another state."}, "notes": ["A learned potential took the relaxation's first steps, and DFT finished it. No distortion of lower symmetry was looked for, except any that an order of spins or orbitals brings, so the crystal may be unstable against one.", "The hull is built from a list of measured and predicted phases of these elements, in the same method. Most of those were relaxed by a learned potential and then loosely by DFT, which in a few left the potential's cell as it was.", "A label such as Br1 counts that element's sites, in the structure's order.", "Our list of phases has no other structure of this formula, so none was compared.", "r²SCAN can make the volume of a compound of divalent Eu 5% too small.", "Going by its formulas, the lowest mixture of competing phases holds more trivalent Eu than the crystal does. r²SCAN binds that ion too weakly, and so puts the crystal too low against that mixture, by up to about 50 meV per atom.", "r²SCAN+rVV10 can choose the wrong magnetic order, or give one to a crystal that really has none."], "caution": "Some of these results are doubtful; see the notes after them.", "structure": {"cell": {"a": 14.256, "b": 4.373, "c": 7.292, "beta": 119.72}, "sites": [["Eu", "2a", 0, 0, 0], ["Ge", "2b", 0, 0.5412, 0.5], ["Br", "4c", 0.1276, 0.5023, 0.9445], ["Br", "4c", 0.1288, 0.9344, 0.4758]], "relaxed_in": "r²SCAN+rVV10", "before_relaxation": {"source": "a calculated one from the Alexandria database", "space_group": "C2", "cell": {"a": 15.567, "b": 4.435, "c": 7.43, "beta": 117.54}, "sites": [["Eu", "2a", 0, 0, 0], ["Ge", "2b", 0, 0.5471, 0.5], ["Br", "4c", 0.1147, 0.5032, 0.9317], ["Br", "4c", 0.1151, 0.9455, 0.461]]}}, "values": {"formation_energy_eV_per_atom": -1.405, "energy_above_hull_meV_per_atom": 48, "cohesive_energy_eV_per_atom": 3.47, "band_gap_eV": 0.54, "gap_is_direct": false, "least_direct_gap_eV": 0.56, "density_g_per_cm3": 4.58, "volume_Å3_per_atom": 32.9, "magnetic_order": "ferromagnetic", "kind_of_order_is_decided_in_this_method": false, "net_moment_μB_per_formula_unit": 7.0, "dimensions_of_bonding": 2, "is_polar": true, "nearest_neighbours_Å": {"Ge–Br": 2.58, "Eu–Br": 2.99}, "neighbours": {"Eu": "6 Br (2 at 2.99, 2 at 3.00 and 2 at 3.03 Å) [EuBr₆ octahedron, angles 81 to 99°]", "Ge": "6 Br (2 at 2.58, 2 at 2.83 and 2 at 3.28 Å)", "Br1": "1 Ge at 2.83 Å and 2 Eu at 2.99 and 3.00 Å", "Br2": "2 Ge at 2.58 and 3.28 Å and 1 Eu at 3.03 Å"}, "lowest_mixture_of_other_formulas": [{"formula": "Eu2Br5", "space_group": "P2_1/m", "share_of_atoms": 0.583, "formation_energy_eV_per_atom": -2.128, "structure_is_by_analogy": true}, {"formula": "GeBr2", "space_group": "P2_1/c", "share_of_atoms": 0.375, "formation_energy_eV_per_atom": -0.563, "structure_is_from": "the Materials Project"}, {"formula": "Ge", "share_of_atoms": 0.042}], "energy_above_that_mixture_meV_per_atom": 48}, "notes_on_the_results": {"notes": ["Through its 6 Br, Eu shares edges with 2 Eu and 4 Ge. Through its 6 Br, Ge shares edges with 4 Eu and 2 Ge.", "The strongest bonds, judged by their lengths, form layers, and the shortest contact between those is Br–Br at 3.85 Å.", "The formation energy is relative to distorted bcc Eu (antiferromagnetic in r²SCAN+rVV10), diamond Ge and solid Br₂.", "The magnetic order is undecided, since the lowest states are too close to rank with confidence.", "The band gap is indirect, from Γ to the zone-boundary point k = (1, 0, 0). Both edges of the gap belong to the majority spin. The least direct gap within one spin lies at the zone-boundary point k = (1, 0, 0). r²SCAN puts europium's filled 4f states too high, so the real gap may be much wider than r²SCAN's. Here k is in the reciprocal axes of the conventional cell."]}, "run_times": {"relaxation_and_ground_state": ["The learned potential PET-OMat, first guess at the structure, which DFT may not use (6 atoms): 9 s on 4 vCPUs (Intel Xeon).", "r²SCAN+rVV10 single point, 10 runs (spin-polarised): from 17 s (6 atoms, 60 k-points, light settings) to 26 s (6 atoms, 96 k-points, light settings) on 4 vCPUs (Intel Xeon), summing to 3.3 min.", "r²SCAN+rVV10 single point, 6 runs (spin-polarised): from 8 s (12 atoms, 36 k-points, light settings) to 18 s (6 atoms, 192 k-points) on 16 vCPUs (Intel Xeon), summing to 73 s.", "r²SCAN+rVV10 relaxation, 4 runs (spin-polarised): from 7 s (6 atoms, 96 k-points, 2 steps) to 23 s (6 atoms, 80 k-points, 9 steps) on 16 vCPUs (Intel Xeon), summing to 67 s.", "r²SCAN+rVV10 single point with band energies, 2 runs (6 atoms, 200 k-points, spin-polarised): 7 s (bands at 21 k-points) and 30 s (bands at 180 k-points) on 16 vCPUs.", "Together these used 61 vCPU-minutes."]}}